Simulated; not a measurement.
{"material": "amorphous As₅₀S₅₀", "family": "infrared chalcogenide glasses", "design": {"base": "As", "second": "S", "second_percent": 50, "third": null, "third_percent": 0, "fourth": null, "fourth_percent": 0}, "nominal_atomic_percent": {"As": 50.0, "S": 50.0}, "method": "One cell of this glass, which learned potentials quenched from the melt and DFT then relaxed. One cell's values scatter about the glass's. The melts were cooled under a load, which was chosen to bring six trial glasses near their measured densities. So fast a quench leaves more disorder than a real glass has, and the composition may really crystallise or unmix. VASP then calculated the cells in r²SCAN+rVV10 at one k-point, without spin. A cell counts as relaxed if no force is over 0.15 eV/Å. A learned potential proposes how the ions follow a strain or a field, and directions in which it slides are pinned. That can leave one cell's modulus a fifth too high. The moduli are Voigt's averages, an upper bound. Neighbours are counted within 0.4 Å of the sum of their covalent radii but not across four-membered rings, and their means are over the atoms. The mean bond length averages each kind of bond's median. The formation energy is from the elements' crystals and molecules, whose runs had their own cutoff and k-meshes, with no correction. The electrons' responses are plain r²SCAN's. The spectrum is of independent electrons on a finer mesh, with the empty bands raised by HSE06's shift. Tauc's line is fitted where α is 100,000 to 400,000 per cm. The index is at 1550 nm, from that spectrum alone. The index leaves out the defects' absorption, below the Tauc gap or under 0.25 eV in r²SCAN. A nearly gapless cell's index can be a fifth from the others'.", "check_against_measurements": {"summary": "Against measurements on chalcogenide films and glasses, this method's mean error, and its root-mean-square error in a change, were: density 3% low and 4% (32 cases, and 1 with no value); Young's modulus 14% low and 20% (32 cases); index 7% high and 11% (18 cases); dielectric constant κ 4% high and 24% (8 cases, and 2 with no value); Tauc gap 22% low and 29% (27 cases). Over amorphous materials of all sorts, they were 1% high and 2% for 50 bond lengths, and 1% high and 13% for 53 coordination numbers. Between like materials the Tauc gap did no better than predicting no change. There were too few cases to judge dielectric constant κ. No formation energy or thermal conductivity was compared.", "properties": {"density": {"bar": "met", "least_change_taken_as_resolved": "10%"}, "Young's modulus": {"bar": "missed, with an error in a change of 20%, against a bar of 13% and 44% for predicting no change", "least_change_taken_as_resolved": "22%"}, "refractive index": {"bar": "missed, with an error in a change of 11%, against a bar of 3.5% and 22% for predicting no change", "least_change_taken_as_resolved": "13%"}, "mean bond length": {"bar": "missed, with an error in a change of 2.7% among films, against a bar of 2% and 22% for predicting no change", "least_change_taken_as_resolved": "4%"}, "mean coordination number": {"bar": "missed, with an error in a change of 13% (15% among films), against a bar of 10% and 69% for predicting no change", "least_change_taken_as_resolved": "17%"}}, "failed": {"Tauc gap, between like materials": "an error in a change of 29%, against a bar of 9% and 24% for predicting no change"}}, "atoms_in_the_cell": {"As": 50, "S": 50}, "density_g_per_cm3": 3.317, "youngs_modulus_gpa": 14.253, "mean_coordination": 2.5, "mean_bond_length_angstrom": 2.323, "formation_energy_ev_per_atom": -0.036, "static_dielectric_constant": 8.322, "refractive_index": 2.559, "tauc_gap_ev": 1.825, "bulk_modulus_gpa": 12.095, "shear_modulus_gpa": 5.467, "electronic_dielectric_constant": 6.33, "hse06_gap_between_levels_at_gamma_ev": 2.034, "failures": [], "structure_from_the_learned_potential": {"cubic_cell_side_angstrom": 13.794, "positions_angstrom": {"As": [[6.907, 11.556, 8.801], [13.718, 4.553, 1.321], [7.474, 7.142, 2.759], [3.928, 1.942, 4.547], [1.747, 13.355, 12.223], [11.584, 4.276, 10.782], [6.987, 11.557, 6.332], [5.325, 8.955, 7.967], [0.259, 8.878, 12.407], [5.714, 8.974, 11.562], [0.558, 13.357, 7.995], [7.771, 1.043, 7.088], [1.963, 2.45, 5.996], [1.404, 7.136, 3.336], [3.246, 9.898, 8.927], [8.041, 4.672, 9.667], [6.668, 9.966, 0.802], [1.82, 10.266, 3.711], [4.308, 4.235, 3.717], [12.416, 9.762, 9.723], [4.68, 10.678, 6.238], [9.515, 2.92, 10.602], [9.188, 10.754, 11.31], [4.517, 3.728, 11.636], [4.622, 4.345, 9.173], [7.559, 0.069, 9.361], [13.071, 10.096, 6.239], [10.739, 4.724, 13.109], [12.421, 1.167, 8.556], [4.687, 8.613, 0.046], [10.266, 6.22, 4.834], [5.567, 6.852, 5.34], [0.661, 5.608, 12.371], [9.065, 13.303, 4.415], [11.352, 12.832, 3.662], [10.747, 6.176, 9.396], [11.158, 13.173, 1.223], [8.65, 13.335, 12.935], [1.599, 2.579, 9.066], [11.428, 2.726, 3.177], [4.526, 12.298, 2.45], [8.503, 1.934, 4.051], [2.006, 11.264, 13.677], [4.548, 1.65, 1.189], [5.237, 0.781, 9.98], [13.483, 5.208, 5.628], [12.783, 1.299, 11.051], [6.089, 5.638, 12.248], [8.146, 8.799, 4.528], [0.711, 12.595, 1.55]], "S": [[9.111, 3.154, 12.807], [4.326, 7.087, 7.214], [5.941, 10.574, 2.895], [13.13, 8.557, 7.932], [6.048, 0.134, 2.061], [8.929, 10.554, 9.081], [1.864, 4.453, 0.138], [7.251, 11.847, 11.913], [0.913, 2.452, 11.235], [10.295, 12.765, 11.478], [2.821, 1.468, 2.659], [9.541, 13.505, 6.615], [12.687, 11.508, 0.747], [5.104, 6.97, 10.717], [8.323, 8.51, 1.165], [12.637, 0.867, 3.708], [3.955, 10.295, 11.05], [13.183, 6.52, 0.291], [12.158, 8.068, 11.253], [4.933, 2.296, 8.282], [0.938, 0.654, 0.236], [5.861, 4.6, 5.329], [1.323, 6.752, 5.568], [4.109, 12.052, 0.21], [0.657, 10.22, 10.643], [12.584, 12.028, 7.38], [7.601, 7.373, 6.229], [3.231, 8.478, 3.486], [6.174, 13.626, 6.031], [9.138, 5.672, 2.927], [6.148, 2.171, 11.535], [1.499, 10.375, 5.975], [5.091, 6.436, 0.352], [9.261, 11.995, 0.887], [0.091, 8.988, 3.035], [13.403, 3.122, 8.125], [8.873, 6.525, 10.646], [3.869, 11.883, 7.984], [2.348, 4.69, 9.077], [1.927, 7.423, 11.916], [13.587, 12.97, 11.16], [9.597, 1.964, 2.058], [0.633, 3.497, 4.445], [5.615, 3.496, 1.997], [10.224, 2.933, 5.122], [9.52, 4.827, 7.966], [12.29, 5.946, 3.825], [10.335, 8.476, 4.548], [1.322, 0.29, 5.928], [12.273, 3.214, 0.136]]}}, "structure_relaxed_by_dft": {"cubic_cell_side_angstrom": 13.886, "positions_angstrom": {"As": [[6.992, 11.692, 8.984], [13.844, 4.513, 1.312], [7.474, 7.192, 2.788], [3.948, 1.996, 4.555], [1.689, 13.351, 12.334], [11.58, 4.266, 10.867], [7.139, 11.641, 6.493], [5.42, 8.984, 8.001], [0.15, 8.805, 12.409], [5.744, 9.013, 11.655], [0.624, 13.454, 8.019], [7.752, 1.082, 7.12], [2.0, 2.545, 6.028], [1.392, 7.054, 3.411], [3.311, 9.915, 8.97], [8.085, 4.789, 9.62], [6.63, 10.057, 0.876], [1.853, 10.19, 3.56], [4.371, 4.269, 3.7], [12.611, 9.94, 9.703], [4.822, 10.765, 6.31], [9.495, 2.989, 10.651], [9.289, 11.113, 11.554], [4.642, 3.771, 11.714], [4.687, 4.38, 9.241], [7.641, 0.134, 9.424], [13.271, 10.25, 6.189], [10.795, 4.712, 13.219], [12.573, 1.156, 8.604], [4.678, 8.66, 0.04], [10.358, 6.275, 4.788], [5.663, 6.843, 5.425], [0.599, 5.537, 12.469], [9.094, 13.515, 4.43], [11.396, 12.917, 3.732], [10.872, 6.12, 9.316], [11.204, 13.228, 1.288], [8.519, 13.519, 13.314], [1.644, 2.597, 9.155], [11.617, 2.709, 3.143], [4.487, 12.351, 2.499], [8.643, 2.08, 4.051], [1.945, 11.296, 13.844], [4.58, 1.612, 1.199], [5.325, 0.818, 10.074], [13.5, 5.186, 5.61], [12.886, 1.255, 11.143], [6.164, 5.721, 12.339], [8.194, 8.834, 4.593], [0.681, 12.701, 1.583]], "S": [[9.14, 3.177, 12.889], [4.38, 7.127, 7.261], [5.809, 10.558, 2.972], [13.355, 8.74, 7.933], [6.052, 0.075, 2.106], [9.101, 10.852, 9.323], [1.885, 4.425, 0.117], [7.253, 12.019, 12.11], [0.932, 2.42, 11.305], [10.209, 13.224, 11.818], [2.839, 1.478, 2.662], [9.578, 13.697, 6.651], [12.751, 11.561, 0.839], [5.097, 7.008, 10.817], [8.3, 8.61, 1.208], [12.747, 0.824, 3.752], [3.916, 10.239, 11.138], [13.282, 6.5, 0.332], [12.146, 8.241, 11.164], [4.971, 2.335, 8.357], [0.834, 0.637, 0.194], [5.848, 4.579, 5.4], [1.291, 6.7, 5.653], [4.07, 12.11, 0.26], [0.721, 10.258, 10.792], [12.748, 12.22, 7.232], [7.696, 7.366, 6.304], [3.235, 8.385, 3.508], [6.199, 13.658, 6.107], [9.107, 5.695, 2.943], [6.266, 2.207, 11.605], [1.593, 10.562, 5.832], [5.088, 6.482, 0.336], [9.294, 12.051, 1.024], [0.066, 8.892, 3.107], [13.545, 3.11, 8.18], [8.978, 6.693, 10.435], [3.91, 11.932, 8.051], [2.393, 4.711, 9.206], [1.776, 7.343, 11.803], [13.648, 12.988, 11.163], [9.732, 2.048, 2.044], [0.643, 3.506, 4.442], [5.655, 3.47, 1.95], [10.405, 3.039, 5.094], [9.648, 4.684, 7.977], [12.388, 5.96, 3.772], [10.382, 8.53, 4.488], [1.443, 0.361, 5.984], [12.361, 3.189, 0.097]]}}, "run_times": ["melt and quench on a learned NEP in LAMMPS, and an anneal on PET-MAD-S 1.6, 6 runs (100 atoms): 1,675 to 1,736 s each on 4 vCPUs (AMD EPYC).", "r²SCAN+rVV10 relaxation in VASP, 6 runs (100 atoms): 308 to 1,098 s each on 16 vCPUs (AMD EPYC, Intel Xeon).", "r²SCAN response to a field in VASP, 3 runs (100 atoms): 1,022 to 1,835 s each on 16 vCPUs (AMD EPYC, Intel Xeon).", "r²SCAN+rVV10 force constants in VASP, 3 runs (100 atoms): 373 to 433 s each on 16 vCPUs (AMD EPYC).", "r²SCAN+rVV10 elastic constants in VASP, 6 runs (100 atoms): 859 to 1,997 s each on 16 vCPUs (AMD EPYC, Intel Xeon).", "HSE06 levels in VASP, 4 runs (100 atoms): 149 to 229 s each on 16 vCPUs (AMD EPYC).", "r²SCAN optical spectrum in VASP, 4 runs (100 atoms): 409 to 986 s each on 16 vCPUs (AMD EPYC, Intel Xeon).", "r²SCAN response to a field in VASP, with no result: 3,885 s on 16 vCPUs (Intel Xeon)."]}